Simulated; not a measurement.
{"fragment": "Ru(C6H6)(chd)", "formula": "RuC12H14", "covered_by": "NH*, 6 in the cell, or 3.8 a nm²", "abbreviations": {"chd": "1,3-cyclohexadiene, C6H8", "C6H6": "benzene, C6H6"}, "face": "Ru(0001)", "about": "Part of a network of reactions for the thermal atomic layer deposition of Ru on itself. The slab was cut from the crystal at rev-vdW-DF2's lattice (a = 2.711, c = 4.276 Å), and is 6.4 Å thick, with its lowest 50% of atoms held. In rev-vdW-DF2's tests of this slab with Cl, CO and an adatom, a finer k-mesh than the energies' moved an energy of adsorption by up to 0.01 eV (0.5%), a wider cell (where the site was the same) by 0.01 eV (0.6%), and more held layers by 0.07 eV (3.3%), where the percentages are of those energies' mean size.", "method": "Plane-wave PAW DFT in our DFT code. rev-vdW-DF2 made the structures and vibrations, from starts that learned potentials proposed, and r²SCAN+rVV10, optB88-vdW and RPBE are single points on those structures. optB88-vdW is close kin to rev-vdW-DF2, so their agreement shows little. RPBE has no dispersion, so it binds large fragments too weakly, to the slab and to each other. A star marks what is adsorbed. Energies are electronic, with no zero-point energy unless they say so. PET-MAD ran with D3 dispersion. The slab is Ru100, with its lowest 50 atoms held, in a cell of 1.59 nm² by 27.5 Å, with a dipole correction. Its k-mesh is 2×2 shifted for structures and 3×3 shifted for energies, which are extrapolated from a Gaussian smearing of 0.2 eV. Each energy had a search for lower electronic states. rev-vdW-DF2's also tested for a magnet, and the other methods have spin only where it found one. In a bond or a structure the slab's atoms are marked (s) and the layer's (l), and z is from the slab's highest atom under the layer alone. Atoms count as bonded within 1.22 times the sum of their covalent radii plus 0.1 Å, and hollows of different stacking aren't told apart. Wavenumbers are with the slab held still, so by the reduced mass the stretch of a bond to one of its atoms is too low, by up to about half where that atom is much the lighter. The layer is held still too, so the stretch of a heavy atom's bond to one of its light atoms can be several times too low. The layer's copies are spectators, and whatever the equation names is added to them. Every structure has that same count, which stay whole on the slab but are arranged anew, and its energy is taken against the layer alone, as its own search arranged it, which needn't be the lowest way. What is added can squeeze the spectators into the rest of a small cell, which can cost more than on a wide face at this coverage. Only a metal atom that is added, bare or in a complex, may bond to spectators, and not if one of its ligands is their like. Any other bond to one counts as another species, and so as another step. Whether such a layer would form, or last at a process's temperature, isn't tested here.", "the_layer_alone_in_rev-vdW-DF2": {"copies_by_their_bonds": {"N to 3 Ru": 6}}, "known_errors": ["Against 9 binding energies of H, O and small molecules on Ru, Rh and Ir, derived from measurements, the mean absolute error was 0.33 eV (29% of the mean size) in rev-vdW-DF2, 0.49 (43%) in r²SCAN+rVV10, 0.33 (29%) in optB88-vdW and 0.29 (25%) in RPBE. In rev-vdW-DF2, all of them were too strong. RPBE's error is mostly that of NH₃ and two alkanes, which it binds too weakly or not at all. In rev-vdW-DF2, 7 differences between them of over 0.2 eV (0.61 on average) were 25% off, and 100% had the right sign. So rev-vdW-DF2 missed our pass mark (0.2 eV and 25%, with differences under 50% off and 85% right in sign). Trends between faces are barely tested. No measured case had a halogen, a precursor or a large ligand, or was on Mo or a compound.", "In all 26 whole reactions that were checked against tabulated enthalpies (of metal halides, carbonyls and RuO₄), all four methods put the way from the gaseous precursor to the film too far uphill, by a mean 1.6 to 1.9 eV a molecule (47% to 57% of the mean size). Their spread doesn't show this error, and how it's shared among the steps is unknown.", "That check is of clean faces. Among spectators only two values were checked, water's binding among O on Ru and CO's barrier to burning among O on Rh (with 0.44 of a layer, against the measured 0.5), and the mean absolute error was 0.18 eV (20% of the mean size) in rev-vdW-DF2, 0.33 (37%) in r²SCAN+rVV10, 0.18 (21%) in optB88-vdW and 0.27 (30%) in RPBE. These are too few for a pass.", "A lower arrangement may exist. A fragment that is no step's reactant has seldom had such a start.", "Of 161 random states and tops on covered faces, a search twice as long from another seed found one lower by over 0.1 eV for 29 (18%), by 1.12 eV at most, and only a higher one for 25. It found one for 1 of the 2 that had none.", "In 14 random cases with no spin in the narrower cells, VASP's r²SCAN+rVV10 gave the saddles' heights over their two ends within 0.008 eV of this program's on average (1.0% of their mean size), and 0.04 eV at worst."], "search": "The learned potential PET-MAD relaxed 56 starts, and then 32 changes to the lowest. The starts brought the free molecule down onto the layer or into a hole in it, or took its poses from the clean face, so a lower form may lie behind a barrier. Another learned potential relaxed the lowest again. DFT relaxed 5 of the proposed structures.", "reaction": "Ru(C6H6)(chd)(g) → Ru(C6H6)(chd)*", "its_energy_eV": {"covered": {"rev-vdW-DF2": -1.14, "r²SCAN+rVV10": -1.49, "optB88-vdW": -1.05, "RPBE": 0.91, "range": "2.40 eV, 209% of their mean size (0.44 eV without RPBE)", "signs": "differ, but only by RPBE's"}, "clean": {"rev-vdW-DF2": -1.76, "r²SCAN+rVV10": -2.15, "optB88-vdW": -1.65, "RPBE": 0.2}}, "rise_from_the_clean_face_eV": {"rev-vdW-DF2": 0.62, "r²SCAN+rVV10": 0.66, "optB88-vdW": 0.6, "RPBE": 0.71, "range": "0.11 eV, 17% of their mean size (0.06 eV without RPBE)", "signs": "agree"}, "in_rev-vdW-DF2": {"bonded": "C to 1 Ru (×4)", "bonded_on_the_clean_face": "C to 1 Ru (×3)", "bonds_to_the_slab_Å": {"C16–Ru(s)": [2.25], "C18–Ru(s)": [2.47], "C20–Ru(s)": [2.24], "C24–Ru(s)": [2.28]}, "own_bonds_Å": {"Ru1–C2": 2.12, "Ru1–C4": 2.12, "C2–C4": 1.43, "Ru1–C6": 2.14, "C4–C6": 1.44, "C6–C8": 1.52, "C8–C11": 1.54, "Ru1–C14": 2.14, "C2–C14": 1.44, "C11–C14": 1.52, "Ru1–C16": 2.32, "Ru1–C18": 2.33, "C16–C18": 1.46, "Ru1–C20": 2.28, "C18–C20": 1.46, "Ru1–C22": 2.3, "C20–C22": 1.46, "Ru1–C24": 2.31, "C22–C24": 1.46, "Ru1–C26": 2.14, "C16–C26": 1.45, "C24–C26": 1.45}, "bader_charge_e": -0.16, "bader_charges_e": {"Ru1": 0.65, "C2": -0.11, "C4": -0.11, "C6": -0.11, "C8": 0.06, "C11": 0.06, "C14": -0.1, "C16": -0.15, "C18": -0.16, "C20": -0.2, "C22": -0.15, "C24": -0.16, "C26": -0.1}, "work_function_eV": {"the_layer_alone": 4.18, "with_it": 3.6}, "wavenumbers_cm-1": "31 37 56 62 67 88 98 123 141 188 217 241 272 346 391 395 423 430 445 504 511 550 555 573 618 711 777 783 784 810 829 835 846 853 863 871 874 884 912 917 930 953 980 994 1007 1050 1060 1064 1091 1092 1122 1163 1222 1237 1259 1287 1296 1308 1339 1341 1363 1374 1379 1408 1411 1436 1450 2890 2905 2946 2967 2994 3008 3014 3018 3037 3059 3066 3073 3100 3103", "to_the_nearest_spectators_Å": ["H17–N(l) 2.53", "H25–N(l) 2.54", "H19–N(l) 3.49"], "structure_Å": "Ru1 0.00 0.00 3.92; C2 1.02 -0.27 5.76; H3 2.11 -0.33 5.80; C4 0.35 0.99 5.76; H5 0.90 1.93 5.81; C6 -1.07 0.91 5.54; H7 -1.59 1.85 5.34; C8 -1.90 -0.14 6.26; H9 -2.09 0.19 7.30; H10 -2.88 -0.22 5.77; C11 -1.18 -1.50 6.25; H12 -1.02 -1.88 7.28; H13 -1.79 -2.26 5.74; C14 0.16 -1.40 5.54; H15 0.66 -2.36 5.33; C16 0.21 1.51 2.17; H17 0.26 2.56 2.46; C18 -1.10 0.86 2.06; H19 -1.99 1.46 2.25; C20 -1.23 -0.59 2.10; H21 -2.18 -1.06 2.35; C22 -0.01 -1.39 2.08; H23 -0.08 -2.47 2.26; C24 1.31 -0.76 2.18; H25 2.16 -1.38 2.46; C26 1.37 0.67 2.42; H27 2.35 1.14 2.59; Ru(s) -0.03 1.53 -0.07; Ru(s) -1.40 -0.83 -0.13; Ru(s) 1.33 -0.81 -0.10; N(l) 0.07 4.72 1.15; N(l) 4.06 -2.39 1.10; N(l) -2.82 4.68 1.17"}, "run_times": ["a search for a fragment's layers with the learned potential PET-MAD (162 atoms): 2,599 s on 16 vCPUs (AMD EPYC).", "anneals by molecular dynamics, and relaxations with a learned potential, and not DFT (112 atoms): 93 s on one shared H100.", "relaxations with a learned potential, and not DFT, 2 runs (112 to 139 atoms): 1 to 2 s each on one shared H100.", "rev-vdW-DF2 relaxation of a slab in our DFT code, 9 runs (112 to 139 atoms): 84 to 3,316 s each on 16 vCPUs (AMD EPYC, Intel Xeon).", "rev-vdW-DF2 single point on a slab in our DFT code, with a search for lower electronic states, 4 runs (112 to 139 atoms): 53 to 1,033 s each on 16 vCPUs (AMD EPYC).", "a search for a fragment's poses with the learned potential PET-MAD (127 atoms): 364 s on 16 vCPUs (AMD EPYC).", "a search for a fragment's poses among spectators with the learned potential PET-MAD (139 atoms): 388 s on 16 vCPUs (Intel Xeon).", "r²SCAN+rVV10 single point on a slab in our DFT code, with a search for lower electronic states, 2 runs (112 to 139 atoms): 317 to 671 s each on 16 vCPUs (AMD EPYC, Intel Xeon).", "optB88-vdW single point on a slab in our DFT code, with a search for lower electronic states, 2 runs (112 to 139 atoms): 142 to 229 s each on 16 vCPUs (AMD EPYC).", "RPBE single point on a slab in our DFT code, with a search for lower electronic states, 2 runs (112 to 139 atoms): 80 to 165 s each on 16 vCPUs (AMD EPYC, Intel Xeon).", "rev-vdW-DF2 force constants of an adsorbate by finite differences in our DFT code, 5 runs (139 atoms): 1,158 to 2,476 s each on 16 vCPUs (AMD EPYC, Intel Xeon)."]}